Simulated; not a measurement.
{"formula": "YPd4Cu3", "space_group": "P4/mmm", "property": "optical response and colour of a metal", "method": {"name": "r²SCAN", "program": "dft", "known_error": "In our tests on 21 metals, its reflectance near 633 nm missed the measured one by 4 percentage points in the median, but by 19 to 28 in copper, TiN and AuAl₂, and in an earlier test by 38 in VN."}, "notes": ["The spectrum is that of independent particles, without local fields or spin–orbit coupling. The free electrons' damping isn't calculated, but taken as 0.1 eV. The transitions between bands are smeared by 0.1 eV, and their lifetimes, which would smooth peaks and dips, are left out.", "A reflectance is a flat surface's at normal incidence, and the colour is that of its mirror reflection in daylight. They and ε are means over polarisations. The film is free-standing and has that mean ε, and the sunlight is AM1.5G. The sphere is far smaller than the wavelength, and a value for a range is a mean over photon energy.", "r²SCAN puts the filled d bands of Cu too high, so any transitions from them begin too low, in a true metal by some tenths of an eV.", "The lowest plasmon is taken as the first energy at which ε₁ rises through zero with an ε₂ under 2, or under 5 if that zero is sharp."], "values": {"unscreened_plasma_energy_of_free_electrons_eV": 4.2, "least_unscreened_plasma_energy_over_polarisations_eV": 4.12, "polarisation_of_plasmon_and_onset": "none, as they are those of the mean ε", "lowest_plasmon_eV": null, "interband_onset_eV": null, "reflectance_percent": {"450 nm": 55, "550 nm": 57, "633 nm": 57, "650 nm": 56}, "permittivity_at_633_nm": {"ε1": 3.1, "ε2": 27}, "interband_ε2": {"0.5 eV": 69, "0.75 eV": 34, "1 eV": 19, "1.25 eV": 15, "1.5 eV": 22, "2 eV": 26, "3 eV": 16, "5 eV": 5.4}, "colour_CIELAB": {"L*": 80, "a*": -1, "b*": 1, "C*": 1}, "sunlight_absorbed_by_an_opaque_piece_percent": 43, "daylight_through_a_10_nm_film_percent": 19, "width_of_hyperbolic_range_eV": 0.0, "absorption_of_a_small_sphere_in_water_um2_per_um3": {"400 to 700 nm": 13, "700 to 1350 nm": 5.7}, "mean_interband_ε2_from_800_to_2500_nm": 29}, "structure": {"cell": {"a": 4.139, "c": 6.987}, "sites": [["Y", "1a", 0, 0, 0], ["Pd", "4i", 0, 0.5, 0.2747], ["Cu", "1b", 0, 0, 0.5], ["Cu", "1c", 0.5, 0.5, 0], ["Cu", "1d", 0.5, 0.5, 0.5]], "relaxed_in": "r²SCAN", "starting_structure": "a calculated one from the Alexandria database"}, "ground_state": {"method": "r²SCAN", "program": "dft", "energy_above_hull_meV_per_atom": 86, "magnetic_order": "none"}, "notes_on_the_results": {"notes": ["The free electrons' plasma energy is 4.20 eV (4.1 across c and 4.4 along c). The mean ε₁ first rises through zero at 1.16 eV, but with an ε₂ of 17 that is too damped to count as a plasmon. The mean ε has no plasmon up to 24 eV.", "Up to 8 eV, the mean ε₂ of the transitions between bands has local peaks of 70 at 0.5 eV and 27 at 1.9 eV. It is already over 1 at 0.3 eV, the lowest energy that is looked at, so no onset is given.", "At 633 nm, depending on the polarisation, it reflects 58% across c and 54% along c, a contrast of 5 points by the unrounded values.", "The absorption of a small sphere of it in water has no strong, clear peak between 0.5 and 5 eV, but rises to 89 μm² per μm³ by 5 eV. The sphere's plasmon needs ε₁ near −3.5 and a small ε₂.", "From 2.05 eV to 2.54 eV, ε₁ is negative for one polarisation and positive for another, and that is the widest of several such stretches. But to count as hyperbolic it has to be larger in size than ε₂ in both, and no such range is 0.05 eV wide. Within that stretch it comes nearest at 2.24 eV, where ε is −3.3 + 24i across c and 3.0 + 22i along c."]}, "run_times": {"this_property": ["r²SCAN single point with independent-particle optics (8 atoms, 512 k-points, 133 bands, k·p interpolation between the k-points): 2.1 min on 4 vCPUs (Intel Xeon)."]}}